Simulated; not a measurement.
{"formula": "Sc2FeSi2", "space_group": "C2/m", "property": "magnetic ground state among collinear orders", "method": {"name": "r²SCAN", "program": "dft", "known_error": "On metals of V to Ni other than oxides and halides in our tests, it told rightly whether a magnet has a net moment or is an antiferromagnet in 82 of 96, made strong magnets' net moments 14% too large on average, and gave moments to 13 of 22 that have no magnetic order."}, "notes": ["The moments are spins alone, and a site's is that within a sphere whose radius is about 0.4 of its atom's shortest bond.", "A label such as Sc1 counts that element's sites, in the structure's order.", "r²SCAN can give a metal moments that are too large, or that the real one lacks, and can choose the wrong order."], "caution": "Some of these results are doubtful; see the notes after them.", "structure": {"cell": {"a": 9.895, "b": 3.986, "c": 9.471, "beta": 118.22}, "sites": [["Sc", "4i", 0.0028, 0, 0.3282], ["Sc", "4i", 0.1859, 0, 0.1066], ["Fe", "4i", 0.274, 0, 0.633], ["Si", "4i", 0.3557, 0, 0.4348], ["Si", "4i", 0.4893, 0, 0.1219]], "relaxed_in": "r²SCAN", "starting_structure": "a calculated one from the Materials Project"}, "values": {"magnetic_order": "antiferromagnetic", "kind_of_order_is_decided_in_this_method": true, "net_moment_μB_per_formula_unit": 0.0, "site_moments_μB": {"Sc1": [0.06, -0.06], "Sc2": [0.04, -0.04], "Fe": [1.9, -1.9]}, "list_of_orders": [{"order": "the ground state's order (spins opposed in half of the Fe–Fe pairs at 3.11 Å, none at 4.81 Å, all at 6.06 Å and all at 6.21 Å)", "energy_meV_per_magnetic_atom": -55}, {"order": "spins opposed in half of the Fe–Fe pairs at 3.11 Å, none at 4.81 Å, none at 6.06 Å and all at 6.21 Å", "energy_meV_per_magnetic_atom": -46}, {"order": "spins opposed in half of the Fe–Fe pairs at 3.11 Å, none at 4.81 Å, all at 6.06 Å and none at 6.21 Å", "energy_meV_per_magnetic_atom": -39}, {"order": "spins opposed in half of the Fe–Fe pairs at 3.11 Å, all at 4.81 Å, none at 6.06 Å and all at 6.21 Å", "energy_meV_per_magnetic_atom": -30}, {"order": "spins opposed in all of the Fe–Fe pairs at 3.11 Å, all at 4.81 Å, all at 6.06 Å and all at 6.21 Å", "energy_meV_per_magnetic_atom": -16.2}, {"order": "parallel spins", "energy_meV_per_magnetic_atom": 0}]}, "ground_state": {"method": "r²SCAN", "program": "dft", "energy_above_hull_meV_per_atom": 0}, "notes_on_the_results": {"notes": ["By their coarse meshes of k-points, the list's energies can be several meV off.", "Spins are opposed in half of the Fe–Fe pairs at 3.07 Å and in all at 3.99 Å. The spins form alternating (1 1 −2) layers, 3.0 Å apart.", "This is the lowest state found from 19 collinear starts. The list's distances and energies, per Fe, are from rougher runs with fewer k-points, on the structure relaxed from parallel spins. With the two compared states relaxed and with the full k-points, this state lies 69 meV per Fe below parallel spins. The list leaves out further states, from −14.8 up.", "In its magnetic order, a distortion shifts atoms by up to 0.03 Å, which is averaged out in the structure that is given."]}}